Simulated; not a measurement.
{"formula": "La2Pt3Ge4Si", "space_group": "P-4m2", "property": "optical response and colour of a metal", "method": {"name": "r²SCAN", "program": "dft", "known_error": "In our tests on 21 metals, its reflectance near 633 nm missed the measured one by 4 percentage points in the median, but by 19 to 28 in copper, TiN and AuAl₂, and in an earlier test by 38 in VN."}, "notes": ["The spectrum is that of independent particles, without local fields or spin–orbit coupling. The free electrons' damping isn't calculated, but taken as 0.1 eV. The transitions between bands are smeared by 0.1 eV, and their lifetimes, which would smooth peaks and dips, are left out.", "A reflectance is a flat surface's at normal incidence, and the colour is that of its mirror reflection in daylight. They and ε are means over polarisations. The film is free-standing and has that mean ε, and the sunlight is AM1.5G. The sphere is far smaller than the wavelength, and a value for a range is a mean over photon energy.", "r²SCAN misplaces the f levels of La, so the transitions from or to them are unreliable.", "The lowest plasmon is taken as the first energy at which ε₁ rises through zero with an ε₂ under 2, or under 5 if that zero is sharp. The strongest peak of energy loss can lie far higher. Over 8 eV ε₁ often grazes zero, so the plasmon can be many eV wide, and another zero could have counted. Its energy hasn't been tested against measurement."], "structure": {"cell": {"a": 4.418, "c": 9.997}, "sites": [["La", "2g", 0, 0.5, 0.2514], ["Pt", "1a", 0, 0, 0], ["Pt", "2g", 0, 0.5, 0.6214], ["Ge", "1c", 0.5, 0.5, 0.5], ["Ge", "1d", 0, 0, 0.5], ["Ge", "2g", 0, 0.5, 0.8686], ["Si", "1b", 0.5, 0.5, 0]], "relaxed_in": "r²SCAN", "starting_structure": "a calculated one from the Alexandria database"}, "values": {"unscreened_plasma_energy_of_free_electrons_eV": 3.75, "least_unscreened_plasma_energy_over_polarisations_eV": 2.69, "polarisation_of_plasmon_and_onset": "across c", "lowest_plasmon_eV": 14.49, "interband_onset_eV": null, "reflectance_percent": {"450 nm": 50, "550 nm": 52, "633 nm": 56, "650 nm": 57}, "permittivity_at_633_nm": {"ε1": -1.8, "ε2": 20}, "interband_ε2": {"0.5 eV": 60, "0.75 eV": 53, "1 eV": 30, "1.25 eV": 29, "1.5 eV": 26, "2 eV": 19, "3 eV": 15, "5 eV": 8.0}, "plasmonic_quality_−ε1/ε2_at_633_nm": 0.09, "colour_CIELAB": {"L*": 78, "a*": 3, "b*": 2, "C*": 4}, "sunlight_absorbed_by_an_opaque_piece_percent": 42, "daylight_through_a_10_nm_film_percent": 25, "width_of_hyperbolic_range_eV": 0.0, "absorption_of_a_small_sphere_in_water_um2_per_um3": {"400 to 700 nm": 15, "700 to 1350 nm": 4.9}, "mean_interband_ε2_from_800_to_2500_nm": 37}, "ground_state": {"method": "r²SCAN", "program": "dft", "energy_above_hull_meV_per_atom": 74, "magnetic_order": "none"}, "notes_on_the_results": {"notes": ["The free electrons' plasma energy is 3.75 eV (4.2 across c and 2.7 along c). The plasmon is given for light polarised across c, where the crystal conducts best. That polarisation's ε₁ first rises through zero at 2.47 eV, but with an ε₂ of 16 that is too damped to count as a plasmon. The lowest zero that is sharp, or has little loss, is the plasmon at 14.49 eV.", "For light polarised across c, the ε₂ of the transitions between bands is already over 1 at 0.3 eV, the lowest energy that is looked at, so no onset is given. A clear window, in which it stays under 1 just above the plasmon, is looked for only where the plasmon lies under 5 eV.", "At 633 nm, by axis, ε is −4.9 + 19i across c and 4.5 + 21i along c. Depending on the polarisation, it reflects 58% across c and 51% along c, a contrast of 7 points.", "The absorption of a small sphere of it in water has no strong, clear peak between 0.5 and 5 eV, but rises to 58 μm² per μm³ by 5 eV. The sphere's plasmon needs ε₁ near −3.5 and a small ε₂.", "From 0.96 eV to 2.47 eV, ε₁ is negative for one polarisation and positive for another, and that is the widest of several such stretches. But to count as hyperbolic it has to be larger in size than ε₂ in both, and no such range is 0.05 eV wide. Within that stretch it comes nearest at 1.76 eV, where ε is −6.9 + 25i across c and 6.2 + 23i along c."]}, "run_times": {"this_property": ["r²SCAN single point with independent-particle optics (10 atoms, 294 k-points, 147-point k-mesh for the optics, 165 bands, k·p interpolation between the k-points): 93 s on 4 vCPUs (AMD EPYC)."]}}